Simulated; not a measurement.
{"formula": "Ba2Pt6SnP", "space_group": "C2/m", "property": "electric field gradients and quadrupole couplings", "method": {"name": "r²SCAN", "program": "dft", "known_error": "In our tests on 74 crystals, 83 quadrupole couplings of various elements lay typically 10% from the measured ones, and within 25% four times in five, though small ones can be far off."}, "notes": ["The gradients are for atoms at rest. Vzz is the tensor's principal value of largest size. A coupling is the size of eQVzz/h, for the isotope's tabulated quadrupole moment Q (Stone, IAEA, INDC(NDS)-0833, 2021). A site's number counts its element's sites in the structure's order.", "Spin–orbit coupling is left out, which can move the gradients at and beside Pt and Sn. In our tests it moved some heavy elements' by next to nothing, and Bi's in Bi₂Se₃ by over half."], "caution": "Some of these results are doubtful; see the notes after them.", "values": {"sites": {"Ba": {"Vzz_1e21_V_per_m2": 4.42, "asymmetry": 0.99, "isotope": "137Ba", "quadrupole_coupling_size_MHz": 25.2, "highest_NQR_line_MHz": 14.5}, "Pt1": {"Vzz_1e21_V_per_m2": null}, "Pt2": {"Vzz_1e21_V_per_m2": null}, "Sn": {"Vzz_1e21_V_per_m2": -13.5, "asymmetry": 0.05}, "P": {"Vzz_1e21_V_per_m2": 1.79, "asymmetry": 0.57}}}, "structure": {"cell": {"a": 11.906, "b": 5.785, "c": 7.999, "beta": 126.23}, "sites": [["Ba", "4i", 0.2597, 0, 0.8236], ["Pt", "4i", 0.255, 0, 0.3587], ["Pt", "8j", 0.0414, 0.2459, 0.3141], ["Sn", "2a", 0, 0, 0], ["P", "2d", 0, 0.5, 0.5]], "relaxed_in": "r²SCAN", "starting_structure": "a calculated one from the Alexandria database"}, "ground_state": {"method": "r²SCAN", "program": "dft", "energy_above_hull_meV_per_atom": 47, "magnetic_order": "none"}, "notes_on_the_results": {"notes": ["In 10²¹ V/m², Vzz comes out as −17.3 (asymmetry 0.05) at Pt1 and −14.5 (asymmetry 0.29) at Pt2. That isn't given as a value, since it's what is left of large parts that cancel, on which our codes have disagreed.", "At Sn and P, a coarser mesh of k-points may change the gradient by up to a quarter, or by 0.04 × 10²¹ V/m² where it is small.", "Where the asymmetry is near 1, Vzz's sign and axis say little."]}, "run_times": {"this_property": ["r²SCAN single point with electric field gradients, 2 runs (10 atoms): 30 s (864 k-points) and 53 s (1,764 k-points) on 16 vCPUs (Intel Xeon)."]}}